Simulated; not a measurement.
{"fragment": "cyclo[C(CH2CH3)CH2CH2CH2CH2]", "formula": "C7H13", "face": "δ-Ni₂Si(100)", "about": "Part of a network of reactions for the thermal atomic layer deposition of Ni2Si on itself. The slab was cut from the crystal at rev-vdW-DF2's lattice (a = 5.016, b = 3.715, c = 7.040 Å), and is 6.9 Å thick, with its lowest 44% of atoms held and Ni outermost. In rev-vdW-DF2 it had the lowest surface energy, by only 1 to 3%, of 57 endings of 9 low-index faces that aren't polar, each in its smallest cell, at chemical potentials midway between those of the film's equilibria with its two neighbouring solids. In rev-vdW-DF2's tests of this slab with Cl, CO and an adatom, a finer k-mesh than the energies' moved an energy of adsorption by up to 0.007 eV (0.5%), a wider cell (where the site was the same) by 0.009 eV (0.7%), and more held layers by 0.07 eV (5.0%), where the percentages are of those energies' mean size. The film is taken to be this form of the crystal, though it may grow in another, or be amorphous.", "method": "Plane-wave PAW DFT. rev-vdW-DF2 made the structures and vibrations, from starts that learned potentials proposed, and r²SCAN+rVV10, optB88-vdW and RPBE are single points on those structures. optB88-vdW is close kin to rev-vdW-DF2, so their agreement shows little, and RPBE has no dispersion, so it binds large fragments too weakly. A star marks what is adsorbed. Each fragment is alone in its cell on a clean face, where a film that grows is crowded and rough. Energies are electronic, with no zero-point energy unless they say so. The slab is Ni48Si24, with its lowest 32 atoms held, in a cell of 1.05 nm² by 25 Å, with a dipole correction. Its k-mesh is 2×2 shifted for structures and 3×3 for energies, which are extrapolated from a Gaussian smearing of 0.2 eV. Each energy had a search for lower electronic states. rev-vdW-DF2's also tested for a magnet, and the other methods have spin only where it found one. Free molecules and solids were relaxed in rev-vdW-DF2 too, in cells and meshes of their own, and each method has one cutoff for them and the slab. Atoms count as bonded within 1.22 times the sum of their covalent radii plus 0.1 Å, and hollows of different stacking aren't told apart. Wavenumbers are with the slab held still, so by the reduced mass the stretch of a bond to one of its atoms is too low, by up to about half where that atom is much the lighter.", "search": "The learned potential PET-MAD relaxed 112 starts, which were made by docking it at random sites. It then tried 96 changes to the lowest. Another learned potential relaxed 144 more starts. DFT relaxed 5 of the proposed structures.", "known_errors": ["Against 9 binding energies of H, O and small molecules on Ru, Rh and Ir, derived from measurements, the mean absolute error was 0.33 eV (29% of the mean size) in rev-vdW-DF2, 0.49 (43%) in r²SCAN+rVV10, 0.33 (29%) in optB88-vdW and 0.29 (25%) in RPBE. In rev-vdW-DF2, all of them were too strong. RPBE's error is mostly that of NH₃ and two alkanes, which it binds too weakly or not at all. In rev-vdW-DF2, 7 differences between them of over 0.2 eV (0.61 on average) were 25% off, and 100% had the right sign. So rev-vdW-DF2 missed our pass mark (0.2 eV and 25%, with differences under 50% off and 85% right in sign). Trends between faces are barely tested. No measured case had a halogen, a precursor or a large ligand, or was on Mo or a compound.", "A random 75 early fragments were searched again, about three times as hard and from another seed. In rev-vdW-DF2 that found a state over 0.1 eV lower (3% of a mean formation energy) in 6 of them, by at most 0.8 eV. The larger ones among them had had about 50 to 65 starts on PET-MAD, where later ones have 112."], "first_starts_that_became_something_else_on_PET-MAD": {"cyclo[C(CH2CH3)CH2CH2CH2CH]* + H*": 1}, "formation_energy_eV": {"reaction": "7 CH4(g) → cyclo[C(CH2CH3)CH2CH2CH2CH2]* + 7.5 H2(g)", "rev-vdW-DF2": 4.38, "r²SCAN+rVV10": 4.82, "optB88-vdW": 4.44, "RPBE": 6.84, "range": "2.46 eV, 48% of their mean size (0.44 eV without RPBE)", "signs": "agree"}, "in_rev-vdW-DF2": {"bonded": "C to 1 Ni (×2); H to 1 Ni", "bonds_to_the_slab_Å": {"C8–Ni(s)": [2.01], "C18–Ni(s)": [2.16], "H20–Ni(s)": [1.69]}, "own_bonds_Å": {"C1–C5": 1.52, "C5–C8": 1.53, "C8–C9": 1.54, "C9–C12": 1.53, "C12–C15": 1.53, "C8–C18": 1.5, "C15–C18": 1.54, "C18–H20": 1.23}, "bader_charge_e": -0.06, "bader_charges_e": {"C1": 0.02, "C5": 0.06, "C8": -0.12, "C9": 0.03, "C12": 0.04, "C15": 0.05, "C18": -0.07}, "work_function_eV": {"clean": 4.95, "with_it": 3.88}, "d_band_centre_of_the_bonded_atoms_when_clean_eV": -1.33, "largest_move_of_a_slab_atom_Å": 0.23, "wavenumbers_cm-1": "54 62 71 137 143 190 200 240 259 314 340 404 450 549 577 688 729 794 821 846 898 926 941 992 1007 1021 1035 1074 1102 1124 1146 1174 1205 1219 1235 1247 1277 1304 1305 1323 1361 1401 1412 1423 1433 1435 1530 1693 2671 2674 2880 2890 2930 2931 2960 2962 2986 2999 3004 3024", "poses_and_their_eV_above_it_on_the_structures_mesh": [["C to 1 Ni (×2); H to 1 Ni", 0.0], ["H to 1 Ni; C to 1 Ni", 0.11], ["H to 1 Ni (×2); C to 1 Ni (×2)", 0.12], ["C to 1 Ni", 0.18]], "structure_Å": "C1 0.00 0.00 2.59; H2 0.52 0.45 3.45; H3 -1.08 0.16 2.71; H4 0.35 0.59 1.70; C5 0.32 -1.48 2.43; H6 -0.40 -1.95 1.74; H7 0.14 -1.97 3.40; C8 1.75 -1.84 2.01; C9 2.23 -3.22 2.49; H10 1.78 -3.41 3.48; H11 1.91 -4.06 1.84; C12 3.75 -3.12 2.64; H13 4.24 -3.36 1.66; H14 4.17 -3.81 3.38; C15 4.00 -1.64 2.98; H16 5.00 -1.30 2.70; H17 3.87 -1.48 4.07; C18 2.87 -0.88 2.26; H19 2.58 0.07 2.72; H20 3.39 -0.42 1.25; Ni(s) 2.39 -1.28 0.19"}, "run_times": ["a search for a fragment's poses with the learned potential PET-MAD (92 atoms): 681 s on 16 vCPUs (AMD EPYC).", "relaxations with a learned potential, and not DFT (92 atoms): 26 s on one shared H100.", "rev-vdW-DF2 relaxation of a slab, 6 runs (72 to 92 atoms): 23 to 281 s each on 16 vCPUs (AMD EPYC, Intel Xeon).", "rev-vdW-DF2 single point on a slab, with a search for lower electronic states, 3 runs (72 to 92 atoms): 17 to 344 s each on 16 vCPUs (AMD EPYC, Intel Xeon).", "r²SCAN+rVV10 single point on a slab, with a search for lower electronic states, 2 runs (72 to 92 atoms): 100 to 346 s each on 16 vCPUs (AMD EPYC, Intel Xeon).", "optB88-vdW single point on a slab, with a search for lower electronic states, 2 runs (72 to 92 atoms): 37 to 188 s each on 16 vCPUs (AMD EPYC, Intel Xeon).", "RPBE single point on a slab, with a search for lower electronic states, 2 runs (72 to 92 atoms): 30 to 141 s each on 16 vCPUs (AMD EPYC, Intel Xeon).", "rev-vdW-DF2 force constants of an adsorbate by finite differences in the DFT code, 4 runs (92 atoms): 440 to 1,312 s each on 16 vCPUs (AMD EPYC, Intel Xeon)."]}